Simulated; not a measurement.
{"formula": "Ba3AgBiO6", "space_group": "R-3c", "property": "large polarons", "method": {"name": "r²SCAN, by Fröhlich's model and Feynman's solution of it, from the band masses, the Born charges and the vibrations at Γ", "program": "dft", "known_error": "In our tests on six simple semiconductors and halides, the electrons' coupling lay within 20% of the value that follows from measurements in five (listed by Devreese, arXiv:cond-mat/0004497) and was half of it in CuCl (whose measured phonon we took from memory), and holes, edges of d or f bands and compounds of Pb, Bi or Po weren't tested."}, "notes": ["Spin–orbit coupling is left out. Where an edge is made of the levels of Bi, other than s levels, it can change that carrier's mass severalfold, and the other values change with the mass.", "Masses are in electron masses, at the polar phonons' energy from each band edge, and α is the Fröhlich coupling. The model leaves out short-range forces, which can trap a carrier whatever its α.", "Here k is in the reciprocal vectors of the cell that is given.", "The remaining notes are on the crystal's structure and ground state.", "r²SCAN puts Cu's and Ag's filled d levels too high, so such a compound's gap is typically 0.8 to 1.5 eV too narrow, and can close."], "caution": "Some of these results are doubtful; see the notes after them.", "structure": {"cell": {"a": 10.37, "c": 12.42}, "sites": [["Ag", "6a", 0, 0, 0.25], ["Ba", "18e", 0.348, 0, 0.25], ["Bi", "6b", 0, 0, 0], ["O", "36f", 0.02, 0.1765, 0.4009]], "relaxed_in": "r²SCAN", "starting_structure": "a guess, made by putting other elements into another crystal's structure, and relaxing or resizing it with learned potentials"}, "values": {"electron_frohlich_coupling": 2.13, "electron_polaron_binding_meV": 101, "electron_polaron_mass_m_e": 0.74, "hole_frohlich_coupling": 6.35, "hole_polaron_binding_meV": null, "hole_polaron_mass_m_e": null, "mean_longitudinal_polar_phonon_meV": 46}, "ground_state": {"method": "r²SCAN", "program": "dft", "energy_above_hull_meV_per_atom": 0, "magnetic_order": "none"}, "notes_on_the_results": {"notes": ["ε∞ is 4.33 and ε₀ is 16.5, and 1/ε∞ − 1/ε₀, as a mean over directions, is 0.171. The longitudinal polar modes that screen most lie between 22 and 67 meV. One mean stands for them only roughly.", "Electrons, at Γ: the conductivity mass is 0.49, and α uses ⟨√m⟩² = 0.49. Summed over the polar modes, α is 2.13, and with a mean phonon of 46 meV the length √(ħ/2mω) is 12.9 Å. The polaron is bound by 101 meV, and its mass is 0.74.", "Holes, at the zone-boundary point k = (0.5, 0.5, 0): the conductivity mass is 3.0, and α uses ⟨√m⟩² = 4.2. Summed over the polar modes, α is 6.35, and with a mean phonon of 46 meV the length √(ħ/2mω) is 4.4 Å. The polaron is bound by 328 meV, and its mass is 240. With the band's anisotropy, the coupling is taken to add to the polaron's mass as α = 9.39 would in a round band. By direction and band, the masses run from about 1.4 to 47 or more, so one mass stands for them only roughly. The polaron's binding and mass count as no value, since so strongly coupled a carrier may well trap itself and hop, which a large polaron's model doesn't describe."]}, "run_times": {"this_property": ["r²SCAN DFPT Γ-point phonons, permittivity and Born charges with their ground state (22 atoms, 54 k-points, further k-points of its own for the field's response): 42 s on 16 vCPUs (AMD EPYC).", "r²SCAN single point with band energies, 2 runs (22 atoms, 32 k-points): 12 s (bands at 56 k-points) and 14 s (bands at 105 k-points) on 16 vCPUs.", "Together these used 18 vCPU-minutes."]}}